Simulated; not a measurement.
{"formula": "NaFe(SO4)F·2H2O", "space_group": "P2_1/m", "property": "altermagnetism and spin splitting", "method": {"name": "r²SCAN+U (U = 2.5 eV on Fe)", "program": "dft", "known_error": "Its classing of a given order agreed with a second analysis for all 137 antiferromagnets in our tests, and r²SCAN overstated the largest splitting by 40% in the one metal that we set against photoemission (Yang et al., arXiv:2405.12575)."}, "notes": ["These values belong to the calculated collinear order, which may well not be the real one, and another order would have others.", "The splittings leave out spin–orbit coupling, and are between each band and the same band of the other spin at its k-point. Bands are paired in order of energy, which understates a splitting where they cross.", "A mean splitting is over a k-mesh with points where symmetry allows no splitting, which in our tests made it typically 5% too low, and can hide most of a small one.", "The remaining notes are on the crystal's structure and ground state.", "In our tests on oxides, the gap in r²SCAN with a U missed measured ones by 0.5 eV on average, and was about as often too wide as too narrow.", "r²SCAN+U can choose the wrong magnetic order, or give one to a crystal that really has none."], "caution": "Some of these results are doubtful; see the notes after them.", "structure": {"cell": {"a": 5.739, "b": 7.355, "c": 7.246, "beta": 113.65}, "sites": [["Na", "2e", 0.3718, 0.25, 0.7986], ["Fe", "2a", 0, 0, 0], ["H", "4f", 0.3037, 0.5913, 0.3807], ["H", "4f", 0.4311, 0.0685, 0.3113], ["S", "2e", 0.8442, 0.25, 0.3039], ["O", "2e", 0.1061, 0.25, 0.4527], ["O", "2e", 0.6621, 0.25, 0.4071], ["O", "4f", 0.2143, 0.5859, 0.8274], ["O", "4f", 0.3399, 0.5469, 0.2681], ["F", "2e", 0.1197, 0.25, 0.9704]], "relaxed_in": "r²SCAN+U (U = 2.5 eV on Fe)", "starting_structure": "a calculated one from the Materials Project"}, "values": {"is_altermagnet": true, "largest_spin_moment_within_a_sphere_μB": 3.44, "wave_type": "d", "mean_splitting_in_the_top_1_eV_of_filled_states_eV": 0.001, "mean_splitting_in_the_bottom_1_eV_of_empty_states_eV": 0.004, "largest_splitting_in_those_filled_states_eV": 0.004, "is_clearly_below_other_sorts_of_order": false, "best_other_order_less_best_altermagnet_meV_per_magnetic_atom": 0.0}, "ground_state": {"method": "r²SCAN+U", "program": "dft", "energy_above_hull_meV_per_atom": 0, "magnetic_order": "antiferromagnetic"}, "notes_on_the_results": {"notes": ["In the calculated order, spins are opposed in all of the Fe–Fe pairs at 3.68 Å. The real crystal's pattern can be another.", "It is an altermagnet, of d-wave type. No translation or inversion takes one spin's atoms to the other's, but a twofold screw rotation does. So the two spins' bands are split, with a sign that changes across two surfaces through Γ. Of the orders that were searched, the best that isn't an altermagnet lies within 0.5 meV per Fe of it, which is too close to rank. That compares the best order of each sort on the structure and k-points of the search's rougher runs, and so leaves out what each gains by relaxing. An order that alternates from cell to cell is no altermagnet. For each of the 7 distinct ways to double the cell, the one that is most like this order was also run, with no atom moved from this order's own relaxed structure. The lowest of those, which alternates across the (100) planes, lies within 0.5 meV per Fe of it, which is too close to rank. The energy that is given for the best other order counts the lowest of the doubled cells too."]}, "run_times": {"this_property": ["r²SCAN+U single point, 8 runs (spin-polarised): from 22 s (28 atoms, 96 k-points) to 48 s (56 atoms, 48 k-points) on 16 vCPUs (AMD EPYC), summing to 4.4 min."]}}